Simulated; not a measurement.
{"formula": "Y2CuFeO6", "space_group": "P2_1/c", "property": "surface energy and band edges", "of": {"face": "(1 1 -3)", "termination": "O, with 3 O at 0.13 Å beneath it as cut"}, "method": {"name": "r²SCAN+U (U = 2.5 eV on Fe) on a slab, with HSE06 for the band edges that are marked so", "program": "dft", "known_error": "Magnets with a gap are untested, and on ten faces of other crystals ionisation energies were on average 0.8 eV too low in r²SCAN and 0.4 eV off in HSE06, and up to 1.7 and 1.1 too low. No slab in those tests had a U."}, "notes": ["The slab was started in the crystal's magnetic order, and no other was tried at the face.", "The band edges are the crystal's own, and leave out the face's states in the gap.", "The moments are sizes, for each element's outermost atoms, however deep those lie. Each is within a sphere whose radius is about 0.4 of its atom's shortest bond, so a change in that bond at the face changes the value by that alone.", "The cut breaks 14.6 Y–O (2.29 to 2.66 Å), 4.9 Cu–O (2.00 to 2.02 Å) and 4.9 Fe–O (1.97 Å) bonds per nm², for the two new faces together.", "With a U, the d or f electrons at a face may have several states, and no other was sought.", "The slab is bare and stoichiometric. A learned potential (PET-OMat) chose its cut and starting positions, from which r²SCAN+U relaxed it, with its middle held. A reconstruction may have been missed.", "The remaining notes are on the crystal's structure and ground state.", "r²SCAN binds monovalent Cu in oxides too weakly against divalent Cu and the metal, by about 0.1 eV for each Cu atom in our test against measurement. So it makes Cu₂O unstable against CuO and Cu, though the real one is stable.", "r²SCAN+U can choose the wrong magnetic order, or give one to a crystal that really has none."], "caution": "The crystal's structure or ground state is in some doubt; see the notes after the results.", "structure": {"cell": {"a": 5.246, "b": 5.57, "c": 9.153, "beta": 124.63}, "sites": [["Y", "4e", 0.2309, 0.0713, 0.7497], ["Cu", "2a", 0, 0, 0], ["Fe", "2d", 0.5, 0, 0.5], ["O", "4e", 0.1411, 0.1955, 0.4463], ["O", "4e", 0.2523, 0.6984, 0.445], ["O", "4e", 0.3563, 0.0351, 0.25]], "relaxed_in": "r²SCAN+U (U = 2.5 eV on Fe)", "starting_structure": "a calculated one from the Alexandria database", "slab": {"atoms": 120, "thickness_A": 16.1, "surface_cell": {"a": 7.65, "b": 10.76, "gamma": 87.7}}}, "values": {"surface_energy_J_per_m2": 1.38, "ionisation_energy_eV": 6.24, "electron_affinity_eV": 5.4, "ionisation_energy_hse06_eV": 6.67, "electron_affinity_hse06_eV": 5.0, "gap_at_face_eV": 0.48, "filled_surface_states_above_valence_top_eV": 0.26, "empty_surface_states_below_conduction_bottom_eV": 0.11, "tensile_surface_stress_averaged_over_directions_N_per_m": 2.4, "outer_atoms_move_out_from_slab_middle_A": {"O": -0.13}, "moment_within_spheres_of_topmost_atoms_μB": {"Cu": 0.1, "Fe": 3.65}, "their_moment_within_spheres_in_the_crystal_μB": {"Cu": 0.91, "Fe": 3.8}}, "ground_state": {"method": "r²SCAN+U", "program": "dft", "energy_above_hull_meV_per_atom": 8, "magnetic_order": "ferrimagnetic"}, "notes_on_the_results": {"notes": ["Another cut of this face gives 1.44 J/m².", "The remaining notes are on the crystal's structure and ground state.", "The crystal has moments on Cu, which has no U, and in our tests on such compounds the gap in r²SCAN+U was typically a third of HSE06's."]}, "run_times": {"this_property": ["The learned potential PET-OMat, first guess at the structure, which DFT may not use (20 atoms): 10 s on 4 vCPUs (AMD EPYC).", "The learned potential PET-OMat, screening and relaxations of candidate slabs, 4 runs: from 88 s (at most 96 atoms, 1 face) to 8.7 min (at most 96 atoms, 14 faces) on 16 vCPUs, summing to 15 min.", "r²SCAN+U relaxation in a fixed cell, 10 runs (spin-polarised, cell with vacuum): from 45 s (40 atoms, 15 k-points, 6 steps) to 5.5 min (80 atoms, 9 k-points, 8 steps) on 16 vCPUs, summing to 26 min.", "r²SCAN+U single point, 18 runs (spin-polarised): from 13 s (20 atoms, 168 k-points) to 3.5 min (120 atoms, 12 k-points, cell with vacuum) on 16 vCPUs, summing to 22 min.", "r²SCAN+U single point with band energies, 6 runs (spin-polarised): from 12 s (20 atoms, 96 k-points, bands at 1 k-point) to 6.7 min (120 atoms, 12 k-points, bands at 17 k-points, cell with vacuum) on 16 vCPUs, summing to 20 min.", "r²SCAN+U single point with band energies (20 atoms, 36 k-points, bands at 1 k-point, spin-polarised): 16 s on 4 vCPUs (AMD EPYC).", "HSE06 single point with band energies (20 atoms, 36 k-points, bands at 6 k-points, spin-polarised): 53 s on 16 vCPUs (Intel Xeon).", "HSE06 single point, 5 runs (spin-polarised, cell with vacuum): from 3.3 min (40 atoms, 9 k-points) to 14 min (80 atoms, 6 k-points) on 16 vCPUs, summing to 42 min.", "Together these used 34 vCPU-hours.", "These runs were for 5 cuts of its faces together."]}}